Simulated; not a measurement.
{"formula": "TbPO4", "space_group": "I4_1/amd", "property": "a first look at the mean thermal expansion and, from orthorhombic up, each axis's", "method": {"name": "quasi-harmonic phonons in a learned potential, starting from the crystal as relaxed in r²SCAN", "program": "the learned potential PET-OMat", "settings": {"potential": "PET-OMat"}, "run_in": "PET-OMat", "by_quantity": ["bulk modulus: PET-OMat, Reuss's bound at 300 K, on a structure that the potential relaxed and DFT didn't", "Grüneisen parameter: PET-OMat, quasi-harmonic to first order, on a structure that the potential relaxed and DFT didn't, at 300 K", "heat capacity: PET-OMat, quasi-harmonic to first order, at constant pressure, on a structure that the potential relaxed and DFT didn't, at 300 K", "linear thermal expansion: PET-OMat, quasi-harmonic to first order, on a structure that the potential relaxed and DFT didn't, at 300 K; a mean over directions", "mean linear thermal expansion: PET-OMat, quasi-harmonic to first order, on a structure that the potential relaxed and DFT didn't; a mean over directions"], "in_general": "The potential, not DFT, relaxes the crystal, whose phonons are calculated with it pulled and pushed. Grüneisen's relation gives the expansion, at the volume of 0 K. A potential's phonons can change erratically with strain. Which axis expands most is often wrong. The potential gives the forces and stresses. Our own scripts relax the crystal and take its compliance and force constants by finite differences, phonopy interpolates those, and the scripts sum over the modes.", "caveats": ["This first-order formula was chosen here over the full quasi-harmonic one because it matched measured expansions better, and this crystal may have been among those compared.", "Our PAW files hold the 4f electrons of Tb in the core, as those of a trivalent ion, so its 4f moments and levels are left out unless a method treats that shell by name."]}, "caution": "Some of these results are doubtful; see the notes after them.", "values": {"mean_linear_thermal_expansion_at_300_K_by_a_learned_potential_in_10⁻⁶/K": 5.2, "mean_linear_thermal_expansion_from_300_to_1000_K_by_a_learned_potential_in_10⁻⁶/K": 6.3, "mean_Grüneisen_parameter_at_300_K_by_a_learned_potential": 0.87, "thermal_pressure_coefficient_at_300_K_by_a_learned_potential_in_MPa/K": 1.97, "Reuss_bulk_modulus_at_300_K_by_a_learned_potential_in_GPa": "125.2 (and 131.4 at 0 K without vibrations)", "heat_capacity_at_constant_pressure_at_300_K_by_a_learned_potential_in_J/(K·mol_of_atoms)": 17.1, "thermal_expansion_along_a_at_300_K_by_a_learned_potential_in_10⁻⁶/K": 4.9, "thermal_expansion_along_b_at_300_K_by_a_learned_potential_in_10⁻⁶/K": 4.9, "thermal_expansion_along_c_at_300_K_by_a_learned_potential_in_10⁻⁶/K": 5.7}, "structure": {"origin_choice": 2, "cell": {"a": 6.926, "c": 6.043}, "sites": [["Tb", "4a", 0, 0.75, 0.125], ["P", "4b", 0, 0.25, 0.375], ["O", "16h", 0, 0.0758, 0.2163]], "relaxed_in": "r²SCAN", "starting_structure": "a measured one from the Crystallography Open Database"}, "notes_on_the_results": {"notes": ["Thermal expansion, quasi-harmonic to first order, in the learned potential PET-OMat, which learned PBE. The potential itself relaxed the crystal, to 12.38 Å³ per atom, and every value here is for that structure, which DFT didn't relax. The phonons are on a dense mesh, with the crystal pulled and pushed a little. The axes are those of its cell in I4_1/amd, with a = 6.99 and c = 6.08 Å. The values along them are very unsure: the length of our pulls alone can part two equivalent directions by 10 × 10⁻⁶/K, as it did when hcp Zr was treated as orthorhombic. It leaves out electrons, spins, defects, melting and other changes of phase, and any anharmonicity beyond the modes' shift with strain.", "At 300 K the mean linear coefficient is 5.2 × 10⁻⁶/K: 4.9 across c and 5.7 along c. The mean coefficient is 2.7 at 100 K, 4.3 at 200 K, 5.7 at 400 K, 6.1 at 500 K, 6.5 at 700 K, 6.8 at 1000 K and 6.9 at 1300 K, and averages 6.3 from 300 to 1000 K. The modes and the stiffness are kept as at 0 K, so a real crystal's coefficient usually rises further when hot.", "At 300 K the coefficient is the mean Grüneisen parameter, 0.87, times the heat capacity, 2.27 J/(K cm³), over three times the bulk modulus, 127.3 GPa by Reuss's bound, all at the volume that zero-point motion gives at 0 K. The first two multiply to the thermal pressure coefficient, by which the pressure rises at fixed volume: 1.97 MPa/K.", "The lowest third of the modes, at 151 cm⁻¹ on average and with 47% of their kinetic energy on Tb, have a Grüneisen parameter of 0.98, and add 2.7 × 10⁻⁶/K to the mean coefficient. For the middle third (366 cm⁻¹, 85% on O) those are 0.85 and 1.9, and for the highest (841 cm⁻¹, 71% on O) 0.57 and 0.5.", "If the cell were held, the thermal pressure would grow by 1.83 across c and 2.85 along c, in MPa/K. The compliances that turn that into strain, at the volume of 0 K, are S₁₁ + S₁₂ = 4.62, S₁₃ = −1.25 and S₃₃ = 3.62 per TPa.", "Zero-point motion changes the static crystal's volume by +0.60%, and warming to 300 K by a further +0.29%. That takes the bulk modulus from the static crystal's 131.4 GPa to 125.2. The heat capacity at 300 K is 17.1 J/(K·mol of atoms) at constant volume, and 17.1 at constant pressure."], "on_the_method": {"caveats": ["The phonons are on a dense mesh, with the crystal pulled and pushed a little. The axes are those of its cell in I4_1/amd, with a = 6.99 and c = 6.08 Å. The values along them are very unsure: the length of our pulls alone can part two equivalent directions by 10 × 10⁻⁶/K, as it did when hcp Zr was treated as orthorhombic. It leaves out electrons, spins, defects, melting and other changes of phase, and any anharmonicity beyond the modes' shift with strain."]}}, "run_times": {"this_calculation": ["The learned potential PET-OMat, relaxation (12 atoms): 15 s on 4 vCPUs (Intel Xeon).", "The learned potential PET-OMat, relaxation, and quasi-harmonic phonons in supercells (12-atom unit cell): 93 s on 4 vCPUs (Intel Xeon).", "Together these used 7.2 vCPU-minutes."]}}